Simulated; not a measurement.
{"formula": "Cd2OSe", "space_group": "I-42d", "property": "point defect", "of": {"defect": "F on Se's site"}, "method": {"name": "HSE06 supercell at one k-point, with the atoms held where r²SCAN left them after a search in PBEsol, and corrected for its size", "program": "VASP 6.6.1, with our DFT code for the band gap and the permittivities, and pydefect 0.10.1 for the correction", "known_error": "Twenty donors' levels were 0.13 eV from measured ones on average, but the eight deeper than 0.1 eV were 0.3 off and the worst 1.2."}, "notes": ["Only the nearest neighbours are listed, so longer bonds may be left out.", "A shallow level's depth isn't the hybrid's own, since the model takes its mass and permittivity from the study in r²SCAN.", "The remaining notes are on the crystal's structure and ground state.", "The gap of an oxide of Zn, Cd, In or tetravalent Sn in r²SCAN is often half the real one."], "caution": "Some of these results are doubtful; see the notes after them.", "structure": {"cell": {"a": 5.609, "c": 10.962}, "sites": [["Cd", "8d", 0.1815, 0.25, 0.125], ["O", "4a", 0, 0, 0], ["Se", "4b", 0, 0, 0.5]], "relaxed_in": "r²SCAN", "starting_structure": "a calculated one from the Alexandria database"}, "values": {"host_band_gap_eV": 0.84, "stable_charges": [1, 0], "transition_levels": [{"charges": "+1/0", "above_valence_band_eV": 0.84, "below_conduction_band_eV": 0.0, "kind": "shallow donor"}]}, "ground_state": {"method": "r²SCAN", "program": "our DFT code", "energy_above_hull_meV_per_atom": 84, "magnetic_order": "none"}, "notes_on_the_results": {"notes": ["Charges from +1 to −1 were calculated, in a supercell of 48 atoms whose images lie 10.4 Å apart. There, at one mean-value k-point, away from Γ, VASP relaxed eleven defect structures with PBEsol, and then, with r²SCAN, the best at each charge that the defect held. A relaxation stops, often at its first step in the second functional, once it is predicted to gain under 4 meV more in the first or 8 meV in the second, and that gain is counted. One that runs out of steps may have up to 50 meV left. The size correction (after Kumagai and Oba) uses a static permittivity of 12.2 to 12.7 by axis, from our DFT code's perturbation theory with r²SCAN. That functional gives this crystal a direct gap of only 0.29 eV, so the permittivity is a rough one, from a coarse k-mesh that avoids the points of high symmetry.", "VASP then ran HSE06 on two of the defect's structures and on the perfect cell, with the atoms held. Those are the states that were stable in r²SCAN or might become so, and the hybrid hasn't tested any other charge. The valence-band top is the perfect cell's highest level, moved by r²SCAN's step from its k-point to the true top, and the gap of 0.8 eV is HSE06's by our DFT code.", "As the Fermi level rises through the gap, the defect's charge goes from +1 to 0. (+1/0) is shallow: no deeper state of its electron was found, and a hydrogen-like model with a calculated band mass of 0.092 free-electron masses binds it by under 0.01 eV. No negative state was found to be stable in the gap.", "Counting from the valence-band top, the study from r²SCAN's energies, in the same gap, has (+1/0) shallow, under 0.01 eV from the conduction-band bottom by a hydrogen-like model.", "At a charge of +1, it has 3 Cd at 2.33 to 2.44 Å, where Se had 4 Cd at 2.65 Å (of which 1 Cd is now 3.41 Å away), and lies 0.4 Å off the site.", "In HSE06 some of the charge is in a band at a charge of 0, so that state is left out.", "At a charge of −1 the extra electrons spread widely from each of the search's usual starting structures that settled in PBEsol, whose conduction band lies too low. So three distorted starting structures were relaxed again at a k-point where that band lies 0.90 eV higher. The lowest structure that kept those electrons localised was relaxed in r²SCAN at the usual k-point, and kept them there too.", "These further numbers aren't settled. A state at a charge of 0 isn't counted, since some of the charge is in a band. If it is counted, then by HSE06's own states, at +1 and 0, (+1/0) lies 0.87 eV inside the conduction band. The energy of so spread an electron depends on the cell. At its one k-point, the perfect crystal's lowest empty level lies 1.29 eV above the conduction-band bottom, and the electron gains up to 0.13 eV by exchange with itself."]}, "run_times": {"this_property": ["Our DFT code, r²SCAN single point (8 atoms, 75 k-points): 8 s on 4 vCPUs (Intel Xeon Platinum 8375C).", "Our DFT code, HSE06 single point (8 atoms, 5×5×5 k-mesh): 34 s on 16 vCPUs (AMD EPYC).", "Our DFT code, HSE06 single point with band energies (8 atoms, 5×5×5 k-mesh, bands at 3 k-points): 47 s on 16 vCPUs (AMD EPYC).", "Our DFT code, r²SCAN single point with band energies (8 atoms, 5×5×5 k-mesh, bands at 4 k-points): 7 s on 4 vCPUs (AMD EPYC).", "Our DFT code, r²SCAN DFPT permittivity and Born charges with their ground state (8 atoms, 75 k-points): 7.1 min on 4 vCPUs (Intel Xeon 6975P-C).", "Our DFT code, r²SCAN DFPT Γ-point phonons with their ground state (8 atoms, 75 k-points): 57 min on 4 vCPUs (Intel Xeon Platinum 8375C).", "pydefect, finite-size charge corrections, 11 runs: 2 to 3 s each on 4 vCPUs, summing to 23 s.", "Its runs, timed or not, include those on the perfect crystal, and the semilocal search for the defect's structures."]}}